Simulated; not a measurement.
{"formula": "HoMn2O5", "space_group": "Pbam", "property": "refractive index and optical absorption", "method": {"name": "r²SCAN+U by independent particles, moved to HSE06's gap, without excitons, local fields, phonons or spin–orbit coupling", "program": "our DFT code", "known_error": "We have no test on magnets or with 4f electrons held in the core, and in our tests on 54 other crystals with direct gaps over 1.2 eV, it missed the refractive index measured below the gap by 3% on average."}, "notes": ["The onsets share the error of HSE06's gap. In our tests on 44 magnetic insulators of 3d metals, HSE06 missed the measured gap, mostly an edge of absorption, by 0.7 eV on average, and was usually too wide.", "The remaining notes are on the crystal's structure and ground state.", "Ho is calculated as trivalent, with its 4f electrons held in the core, so their moment and levels are left out. Its PAW file is pslibrary's, regenerated with an added f projector that was set by agreement with VASP.", "In our tests on oxides, the gap in r²SCAN with a U missed measured ones by 0.5 eV on average, and was about as often too wide as too narrow.", "r²SCAN+U can choose the wrong magnetic order, or give one to a crystal that really has none."], "values": {"refractive_index_at_long_wavelengths": 2.26, "electronic_permittivity": 5.1, "refractive_index_at_589_nm": 2.36, "refractive_index_at_589_nm_by_polarisation": {"along a": 2.25, "along b": 2.39, "along c": 2.43}, "birefringence_at_long_wavelengths": 0.171, "birefringence_at_589_nm": 0.186, "abbe_number": 17, "onset_of_direct_absorption_at_1_per_μm_eV": 3.4, "onset_above_band_gap_eV": 0.33, "onset_of_direct_absorption_at_10_per_μm_eV": 3.7, "direct_absorption_at_589_nm_per_μm": 0, "efficiency_of_an_ideal_solar_cell_0.5_μm_thick_by_direct_absorption_percent": 2.1}, "structure": {"cell": {"a": 7.211, "b": 8.462, "c": 5.679}, "sites": [["Ho", "4g", 0.1365, 0.3289, 0], ["Mn", "4e", 0, 0, 0.2542], ["Mn", "4h", 0.0865, 0.6512, 0.5], ["O", "4f", 0, 0.5, 0.27], ["O", "4g", 0.1636, 0.0567, 0], ["O", "4h", 0.1511, 0.0685, 0.5], ["O", "8i", 0.1066, 0.7939, 0.2414]], "relaxed_in": "r²SCAN+U (U = 1.7 eV on Mn)", "starting_structure": "a calculated one from the Materials Project"}, "ground_state": {"method": "r²SCAN+U", "program": "our DFT code", "energy_above_hull_meV_per_atom": 0, "magnetic_order_without_4f_moments": "antiferromagnetic"}, "notes_on_the_results": {"notes": ["Every transition is moved up by 1.33 eV, which makes the least direct gap 3.11 eV, as in HSE06. The band gap in HSE06 is 3.07 eV, and without phonons nothing is absorbed between the two.", "The transition across r²SCAN+U's least direct gap is forbidden or nearly so: its Kane energy 2|p|²/m is under 0.01 eV. The first transition at that point whose mean Kane energy is 1 eV or more lies 2.00 eV higher.", "Some polarisation reaches 1 per μm at 3.29 eV, and at 3.50 eV all of them do, a spread of 0.21 eV. By axis, it is first reached at 3.44 eV along a, 3.50 eV along b and 3.29 eV along c.", "Up to 10 eV, the mean ε₂, smoothed, has a peak of 6.5 at 6.2 eV.", "Sunlight (AM1.5G) offers 1.5 mA/cm² above the band gap of 3.07 eV, of which a film 500 nm thick on a mirror, with no reflection at its front, absorbs 0.8. With only the radiative loss of a perfect absorber with that gap, a film's efficiency would be 2.1%.", "In a magnet one shift for all transitions is crude, and those within an ion's own shell, which colour many such crystals, are missing. Its magnetic order, with its orbitals, has less symmetry than the given structure, and so adds to any difference between polarisations. Domains, or warmth, would average that part out. The 4f electrons of Ho are held in the core, so every transition from or to them is missing, and the real crystal can absorb light below these onsets."]}, "run_times": {"this_property": ["Our DFT code, HSE06 single point with band energies (64 atoms, 8 k-points, bands at 7 k-points, spin-polarised): 21 min on 32 vCPUs (AMD EPYC).", "Our DFT code, r²SCAN+U single point with independent-particle optics, 2 runs (64 atoms, 64 k-points, spin-polarised): 9.8 min (1 k-point for the optics, 205 empty bands) and 2.0 h (282 empty bands) on 16 vCPUs (AMD EPYC).", "Together these used 46 vCPU-hours."]}}